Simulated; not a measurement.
{"formula": "NH4CsF2", "space_group": "Pnma", "property": "Seebeck coefficient against doping and temperature", "of": {"carriers": "holes"}, "method": {"name": "Boltzmann equation at a constant relaxation time, on HSE06's bands with spin–orbit coupling, as our own script fitted them to its levels and r²SCAN's", "program": "The DFT code and BoltzTraP2 26.3.1", "known_error": "In our only tests with gaps over 1 eV in r²SCAN, on three oxides and TiCoSb, whose gaps reach 2.2 eV, it fell short of all 14 measured coefficients, typically by a third. Our checks add no k-points between the lines that a note describes, so a value can occasionally be off by several times what they show, above all where many bands cross near an edge, as in a supercell."}, "notes": ["Each mass is that of one parabolic band with as many holes and the same conductivity or Seebeck coefficient.", "The values without an axis are for grains of all orientations side by side.", "While one sign of carrier conducts, the coefficient depends on how the relaxation time changes with energy, and not on its length. The second set of values has scattering in proportion to the density of states, which in doped crystals missed measurements by more, nearly always falling short, and sometimes had the wrong sign.", "Doping only moves the Fermi level in the static crystal's bands, which is crude at 10²¹ per cm³. Phonon drag and polarons are left out, and whether the crystal can be so doped or so heated isn't calculated.", "The remaining notes are on the crystal's structure and ground state.", "The gap in r²SCAN is typically 20 to 30% too narrow, by our tests."], "caution": "Some of these results are doubtful; see the notes after them.", "structure": {"cell": {"a": 7.189, "b": 4.139, "c": 13.622}, "sites": [["Cs", "4c", 0.1084, 0.25, 0.1444], ["N", "4c", 0.3574, 0.25, 0.8934], ["H", "4c", 0.2658, 0.25, 0.8331], ["H", "4c", 0.4895, 0.25, 0.8639], ["H", "8d", 0.1698, 0.545, 0.4361], ["F", "4c", 0.1365, 0.25, 0.7398], ["F", "4c", 0.2593, 0.25, 0.4984]], "relaxed_in": "r²SCAN", "starting_structure": "a calculated one from the Materials Project"}, "values": {"net_doping_per_cm3": [1e+18, 1e+19, 1e+20, 1e+21], "seebeck_coefficient_microvolt_per_K": {"300 K": [748, 550, 351, 154], "600 K": [832, 633, 435, 241], "900 K": [883, 685, 486, 290]}, "seebeck_coefficient_with_scattering_by_density_of_states_microvolt_per_K": {"300 K": [724, 526, 327, 122], "600 K": [787, 588, 390, 192], "900 K": [836, 638, 440, 242]}, "seebeck_coefficient_by_axis_microvolt_per_K": {"a": {"300 K": [739, 540, 341, 141], "600 K": [824, 626, 428, 234], "900 K": [878, 680, 482, 286]}, "b": {"300 K": [755, 557, 358, 161], "600 K": [834, 635, 437, 242], "900 K": [882, 683, 485, 288]}, "c": {"300 K": [null, null, null, null], "600 K": [null, null, null, null], "900 K": [null, null, null, null]}}, "conductivity_over_relaxation_time_1e18_per_ohm_m_s": {"300 K": [0.0032, 0.032, 0.31, 2.8], "600 K": [0.0018, 0.018, 0.18, 1.7], "900 K": [0.0012, 0.012, 0.12, 1.2]}, "conductivity_over_relaxation_time_by_axis_1e18_per_ohm_m_s": {"a": {"300 K": [0.0025, 0.025, 0.25, 2.1], "600 K": [0.0013, 0.013, 0.13, 1.2], "900 K": [0.00088, 0.0088, 0.087, 0.83]}, "b": {"300 K": [0.0052, 0.052, 0.51, 4.7], "600 K": [0.0031, 0.031, 0.31, 2.9], "900 K": [0.0021, 0.021, 0.21, 2.0]}, "c": {"300 K": [null, null, null, null], "600 K": [null, null, null, null], "900 K": [null, null, null, null]}}, "fermi_level_below_the_valence_band_top_eV": {"300 K": [-0.18, -0.12, -0.06, 0.01], "600 K": [-0.41, -0.29, -0.17, -0.05], "900 K": [-0.67, -0.49, -0.31, -0.13]}, "conductivity_mass_in_electron_masses": {"300 K": [8.9, 8.9, 9.0, 10], "600 K": [15, 15, 16, 17], "900 K": [23, 23, 23, 24]}, "seebeck_mass_in_electron_masses": {"300 K": [7.2, 7.2, 7.1, 6.4], "600 K": [6.9, 6.9, 6.8, 6.8], "900 K": [6.8, 6.8, 6.8, 6.8]}, "highest_power_factor_over_relaxation_time_1e10_W_per_m_K2_s": {"300 K": 6.9, "600 K": 9.7, "900 K": 9.9}, "doping_at_that_power_factor_per_cm3": {"300 K": 7e+20, "600 K": 1e+21, "900 K": 1e+21}, "seebeck_coefficient_at_that_power_factor_microvolt_per_K": {"300 K": 187, "600 K": 241, "900 K": 290}, "gap_of_these_bands_eV": 7.71}, "ground_state": {"method": "r²SCAN", "program": "dft", "energy_above_hull_meV_per_atom": 0, "magnetic_order": "none"}, "notes_on_the_results": {"notes": ["The holes are so heavy that they may hop rather than move in bands, which the calculation assumes.", "The bands are r²SCAN's, corrected by a fit to HSE06's own levels at 38 k-points. Near the edges the fit misses a point that is left out of it by about 3 meV, on average.", "The bands have a gap of 7.71 eV, against a gap of 6.46 eV in r²SCAN with spin–orbit coupling.", "The sums count the calculated bands' states within 1.2 eV of the band edges, with BoltzTraP2's limit on the Fermi function's argument (fd._FD_XMAX) set to 60. For the second set, our script finds the mean squared velocity at each energy in bins of 0.005 meV, on up to eight randomly shifted k-meshes.", "BoltzTraP2 interpolated the bands from 378 k-points that symmetry leaves distinct, and misses further points near the edges by about 3 meV. The crystal's lattice planes lie up to 13.6 Å apart, so each k-point near a band edge was put on a line of 16 across the zone, at right angles to those planes. As a check, the sums were repeated with lines of half as many, and with a Fourier series that is smoother from one line to the next, each time with other random shifts. That changes the given tables of Seebeck coefficients and conductivities by 5% or less, with a coefficient's size taken as at least 86 μV/K and at most 500. Any that it changes by over 5%, or doesn't give, is null, as is an axis's coefficient wherever its conductivity is. So is any mass or power factor that rests on one, or itself changes by over 10%, or whose best doping isn't settled.", "The highest power factor is sought among the dopings of 10¹⁷ to 10²¹ per cm³ that give the coefficient the carriers' own sign, and leave the Fermi level within 0.5 eV of the gap. At 600 and 900 K it is still rising at one of those limits."]}, "run_times": {"this_property": ["r²SCAN+SOC single point with band energies, 4 runs (32 atoms, 24 k-points): from 25 s (bands at 8 k-points) to 40 s (bands at 67 k-points) on 16 vCPUs (Intel Xeon), summing to 2.0 min.", "Gaussian-process model of a hybrid's correction to the bands, 3 runs: 1 to 2 s each on 4 vCPUs (AMD EPYC), summing to 5 s.", "HSE06+SOC single point with band energies, 3 runs (32 atoms, 18 k-points, light settings): from 92 s (bands at 9 k-points) to 3.6 min (bands at 12 k-points) on 32 vCPUs (Intel Xeon), summing to 7.0 min.", "r²SCAN+SOC single point with band energies, 3 runs (32 atoms, 24 k-points, bands at 95 k-points): 60 s to 2.2 min each on 16 vCPUs (Intel Xeon), summing to 4.3 min.", "BoltzTraP2, band interpolation and Boltzmann transport, 3 runs (32 atoms, 27 bands): from 36 s to 44 s (both of those: 378 irreducible k-points) on 4 vCPUs (AMD EPYC), summing to 2.0 min.", "Together these used 5.5 vCPU-hours."]}}